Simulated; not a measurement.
{"formula": "K2CeYSe4", "space_group": "P2/m", "property": "electric field gradients and quadrupole couplings", "method": {"name": "r²SCAN+rVV10", "program": "dft", "known_error": "In our tests on 74 crystals, none a known magnet or with a U, 83 quadrupole couplings lay typically 10% from the measured ones, but small ones can be far off, and in four salts with nearly degenerate d orbitals Fe's Mössbauer splittings were mostly 1.6 to 3 times too large."}, "notes": ["The gradients are for atoms at rest. Vzz is the tensor's principal value of largest size. A coupling is the size of eQVzz/h, for the isotope's tabulated quadrupole moment Q (Stone, IAEA, INDC(NDS)-0833, 2021). A site's number counts its element's sites in the structure's order.", "Spin–orbit coupling is left out, which can move the gradients at and beside Ce. In our tests it moved some heavy elements' by next to nothing, and Bi's in Bi₂Se₃ by over half.", "The gradients are those of the magnetic state, whose order, uneven filling of the orbitals or slight distortion can give a site a gradient or an asymmetry that the structure's symmetry forbids. Where it makes a site's atoms differ, the largest is given. An NQR line leaves out the hyperfine field of that order, which would split it.", "The remaining notes are on the crystal's structure and ground state.", "r²SCAN leaves the 4f electron of trivalent Ce at the Fermi level, which can make an insulator a metal. A partly filled 4f shell has several states in r²SCAN, and a calculation can end in one that is up to 0.1 eV per atom above the lowest.", "r²SCAN+rVV10 can choose the wrong magnetic order, or give one to a crystal that really has none."], "caution": "The crystal's structure or ground state is in some doubt; see the notes after the results.", "structure": {"cell": {"a": 7.403, "b": 4.272, "c": 7.942, "beta": 108.06}, "sites": [["K", "1a", 0, 0, 0], ["K", "1e", 0.5, 0.5, 0], ["Ce", "1f", 0, 0.5, 0.5], ["Y", "1g", 0.5, 0, 0.5], ["Se", "2m", 0.2462, 0, 0.7125], ["Se", "2n", 0.2716, 0.5, 0.2909]], "relaxed_in": "r²SCAN+rVV10", "starting_structure": "a calculated one from the Alexandria database"}, "values": {"sites": {"K1": {"Vzz_1e21_V_per_m2": -1.1, "asymmetry": 0.08, "Vzz_axis": "at 47° to its shortest bond (to Se)", "isotope": "39K", "quadrupole_coupling_size_MHz": 1.6, "highest_NQR_line_MHz": 0.8}, "K2": {"Vzz_1e21_V_per_m2": -1.34, "asymmetry": 0.11, "Vzz_axis": "at 45° to its shortest bond (to Se)", "isotope": "39K", "quadrupole_coupling_size_MHz": 1.96, "highest_NQR_line_MHz": 0.982}, "Ce": {"Vzz_1e21_V_per_m2": null}, "Y": {"Vzz_1e21_V_per_m2": 1.43, "asymmetry": 0.04}, "Se1": {"Vzz_1e21_V_per_m2": 2.84, "asymmetry": 0.53}, "Se2": {"Vzz_1e21_V_per_m2": -2.97, "asymmetry": 0.48}}}, "ground_state": {"method": "r²SCAN+rVV10", "program": "dft", "energy_above_hull_meV_per_atom": 6, "magnetic_order": "ferromagnetic", "kind_of_order_is_decided_in_this_method": false}, "notes_on_the_results": {"notes": ["In 10²¹ V/m², Vzz comes out as +3.37 (asymmetry 0.32) at Ce. That isn't given as a value, since the f shell may be partly filled, and this calculation can't be relied on for which of its orbitals are filled.", "The remaining notes are on the crystal's structure and ground state.", "The magnetic order is undecided, since the lowest states are too close to rank with confidence.", "The gap depends on the order: in r²SCAN+rVV10 and on the same k-points, another state, with opposed spins and no net moment, has a gap that is 0.07 eV wider.", "Beside the open 4f shell of trivalent Ce, the gap in r²SCAN+rVV10 usually opens at the 4f levels, and one of this size was typically a third of HSE06's in our tests."]}, "run_times": {"this_property": ["r²SCAN+rVV10 single point with electric field gradients (8 atoms, 168 k-points, spin-polarised): 64 s on 16 vCPUs (Intel Xeon)."]}}